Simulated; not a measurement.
{"formula": "Ag5(BF4)2F4", "space_group": "P-1", "property": "infrared spectrum", "method": {"name": "r²SCAN, from the harmonic vibrations at Γ and the Born charges, with those charges from Berry phases, and with the electronic permittivity in HSE06", "program": "dft", "known_error": "In our tests of r²SCAN on 200 measured infrared and Raman lines of 41 crystals, half of the frequencies were within 1.6% and nine in ten within 7%, soft ones worst, but no intensity was compared with a measurement; none of those tests was on a magnet."}, "notes": ["In our tests HSE06's electronic permittivity was 5% below the measured one in MnO, and 7 to 25% below PBEsol+U's in four oxides.", "By symmetry, the optical modes are 27Ag, seen in Raman spectra alone; and 27Au, seen in infrared spectra alone.", "Only a few kinds of bond are examined in naming a mode's motion, so it may also stretch others.", "The lines are at their harmonic, transverse frequencies. Stability away from Γ wasn't calculated. Intensities are areas, averaged over directions and for a mole of the formula as it's written. A relative one has the largest as 100, and is null where symmetry forbids the line. Only the main shares of the kinetic energy are given.", "The remaining notes are on the crystal's structure and ground state.", "r²SCAN can choose the wrong magnetic order, or give one to a crystal that really has none."], "caution": "Some of these results are doubtful; see the notes after them.", "structure": {"cell": {"a": 6.664, "b": 6.765, "c": 6.704, "alpha": 64.77, "beta": 68.29, "gamma": 71.3}, "sites": [["Ag", "1a", 0, 0, 0], ["Ag", "2i", 0.0849, 0.3416, 0.3177], ["Ag", "2i", 0.4454, 0.7853, 0.1844], ["B", "2i", 0.388, 0.7419, 0.6865], ["F", "2i", 0.0716, 0.7107, 0.2816], ["F", "2i", 0.2335, 0.8698, 0.5604], ["F", "2i", 0.193, 0.148, 0.0657], ["F", "2i", 0.2972, 0.5678, 0.8736], ["F", "2i", 0.4407, 0.8747, 0.765], ["F", "2i", 0.4206, 0.3482, 0.4526]], "relaxed_in": "r²SCAN", "starting_structure": "a calculated one from the Alexandria database"}, "values": {"infrared_active_lines": 27, "strongest_line_cm-1": 1056, "its_intensity_km_per_mol": 1619, "total_intensity_km_per_mol": 5985, "highest_polar_longitudinal_frequency_cm-1": 1112, "lines": [{"frequency_cm-1": 38, "symmetry": "Ag", "relative_intensity": null, "raman_active": true, "kinetic_energy": "Ag 81%, F 17%"}, {"frequency_cm-1": 45, "symmetry": "Au", "relative_intensity": 1, "raman_active": false, "kinetic_energy": "Ag 60%, F 38%"}, {"frequency_cm-1": 51, "symmetry": "Ag", "relative_intensity": null, "raman_active": true, "kinetic_energy": "F 52%, Ag 46%"}, {"frequency_cm-1": 52, "symmetry": "Ag", "relative_intensity": null, "raman_active": true, "kinetic_energy": "Ag 64%, F 36%"}, {"frequency_cm-1": 56, "symmetry": "Au", "relative_intensity": 0, "raman_active": false, "kinetic_energy": "F 69%, Ag 31%", "motion": "turns BF₄ groups"}, {"frequency_cm-1": 62, "symmetry": "Ag", "relative_intensity": null, "raman_active": true, "kinetic_energy": "Ag 67%, F 31%"}, {"frequency_cm-1": 63, "symmetry": "Au", "relative_intensity": 0, "raman_active": false, "kinetic_energy": "Ag 80%, F 19%"}, {"frequency_cm-1": 65, "symmetry": "Au", "relative_intensity": 0, "raman_active": false, "kinetic_energy": "Ag 81%, F 17%"}, {"frequency_cm-1": 65, "symmetry": "Ag", "relative_intensity": null, "raman_active": true, "kinetic_energy": "Ag 83%, F 16%"}, {"frequency_cm-1": 72, "symmetry": "Ag", "relative_intensity": null, "raman_active": true, "kinetic_energy": "Ag 54%, F 44%"}, {"frequency_cm-1": 76, "symmetry": "Au", "relative_intensity": 2, "raman_active": false, "kinetic_energy": "F 61%, Ag 35%"}, {"frequency_cm-1": 95, "symmetry": "Au", "relative_intensity": 1, "raman_active": false, "kinetic_energy": "F 66%, Ag 29%"}, {"frequency_cm-1": 96, "symmetry": "Ag", "relative_intensity": null, "raman_active": true, "kinetic_energy": "F 88%"}, {"frequency_cm-1": 99, "symmetry": "Au", "relative_intensity": 2, "raman_active": false, "kinetic_energy": "Ag 79%, F 20%"}, {"frequency_cm-1": 101, "symmetry": "Ag", "relative_intensity": null, "raman_active": true, "kinetic_energy": "F 91%", "motion": "turns BF₄ groups"}, {"frequency_cm-1": 106, "symmetry": "Au", "relative_intensity": 0, "raman_active": false, "kinetic_energy": "F 76%, Ag 24%", "motion": "turns BF₄ groups"}, {"frequency_cm-1": 109, "symmetry": "Ag", "relative_intensity": null, "raman_active": true, "kinetic_energy": "F 63%, Ag 34%"}, {"frequency_cm-1": 112, "symmetry": "Ag", "relative_intensity": null, "raman_active": true, "kinetic_energy": "Ag 75%, F 24%"}, {"frequency_cm-1": 117, "symmetry": "Au", "relative_intensity": 4, "raman_active": false, "kinetic_energy": "Ag 50%, F 47%"}, {"frequency_cm-1": 122, "symmetry": "Au", "relative_intensity": 5, "raman_active": false, "kinetic_energy": "F 60%, Ag 36%"}, {"frequency_cm-1": 127, "symmetry": "Ag", "relative_intensity": null, "raman_active": true, "kinetic_energy": "F 74%, Ag 22%"}, {"frequency_cm-1": 142, "symmetry": "Au", "relative_intensity": 1, "raman_active": false, "kinetic_energy": "Ag 77%, F 23%"}, {"frequency_cm-1": 143, "symmetry": "Au", "relative_intensity": 8, "raman_active": false, "kinetic_energy": "F 65%, Ag 30%"}, {"frequency_cm-1": 144, "symmetry": "Ag", "relative_intensity": null, "raman_active": true, "kinetic_energy": "F 65%, Ag 29%"}, {"frequency_cm-1": 153, "symmetry": "Ag", "relative_intensity": null, "raman_active": true, "kinetic_energy": "F 85%"}, {"frequency_cm-1": 171, "symmetry": "Au", "relative_intensity": 0, "raman_active": false, "kinetic_energy": "F 86%", "motion": "stretches Ag–F"}, {"frequency_cm-1": 177, "symmetry": "Ag", "relative_intensity": null, "raman_active": true, "kinetic_energy": "F 92%", "motion": "stretches Ag–F"}, {"frequency_cm-1": 192, "symmetry": "Au", "relative_intensity": 2, "raman_active": false, "kinetic_energy": "F 92%", "motion": "stretches Ag–F"}, {"frequency_cm-1": 211, "symmetry": "Ag", "relative_intensity": null, "raman_active": true, "kinetic_energy": "F 94%", "motion": "stretches Ag–F"}, {"frequency_cm-1": 215, "symmetry": "Au", "relative_intensity": 4, "raman_active": false, "kinetic_energy": "F 92%", "motion": "stretches Ag–F"}, {"frequency_cm-1": 221, "symmetry": "Au", "relative_intensity": 11, "raman_active": false, "kinetic_energy": "F 89%", "motion": "stretches Ag–F"}, {"frequency_cm-1": 222, "symmetry": "Ag", "relative_intensity": null, "raman_active": true, "kinetic_energy": "F 94%", "motion": "stretches Ag–F"}, {"frequency_cm-1": 305, "symmetry": "Ag", "relative_intensity": null, "raman_active": true, "kinetic_energy": "F 99%", "motion": "stretches Ag–F"}, {"frequency_cm-1": 342, "symmetry": "Ag", "relative_intensity": null, "raman_active": true, "kinetic_energy": "F 100%", "motion": "stretches Ag–F"}, {"frequency_cm-1": 353, "symmetry": "Ag", "relative_intensity": null, "raman_active": true, "kinetic_energy": "F 100%", "motion": "bends BF₄ groups"}, {"frequency_cm-1": 354, "symmetry": "Au", "relative_intensity": 16, "raman_active": false, "kinetic_energy": "F 87%", "motion": "stretches Ag–F"}, {"frequency_cm-1": 360, "symmetry": "Au", "relative_intensity": 9, "raman_active": false, "kinetic_energy": "F 91%", "motion": "bends BF₄ groups"}, {"frequency_cm-1": 361, "symmetry": "Ag", "relative_intensity": null, "raman_active": true, "kinetic_energy": "F 100%", "motion": "bends BF₄ groups"}, {"frequency_cm-1": 368, "symmetry": "Au", "relative_intensity": 2, "raman_active": false, "kinetic_energy": "F 96%", "motion": "bends BF₄ groups"}, {"frequency_cm-1": 392, "symmetry": "Au", "relative_intensity": 19, "raman_active": false, "kinetic_energy": "F 81%, Ag 19%", "motion": "stretches Ag–F"}, {"frequency_cm-1": 512, "symmetry": "Au", "relative_intensity": 2, "raman_active": false, "kinetic_energy": "F 92%", "motion": "bends BF₄ groups"}, {"frequency_cm-1": 514, "symmetry": "Au", "relative_intensity": 3, "raman_active": false, "kinetic_energy": "F 92%", "motion": "bends BF₄ groups"}, {"frequency_cm-1": 514, "symmetry": "Ag", "relative_intensity": null, "raman_active": true, "kinetic_energy": "F 92%", "motion": "bends BF₄ groups"}, {"frequency_cm-1": 518, "symmetry": "Au", "relative_intensity": 2, "raman_active": false, "kinetic_energy": "F 91%", "motion": "bends BF₄ groups"}, {"frequency_cm-1": 519, "symmetry": "Ag", "relative_intensity": null, "raman_active": true, "kinetic_energy": "F 92%", "motion": "bends BF₄ groups"}, {"frequency_cm-1": 524, "symmetry": "Ag", "relative_intensity": null, "raman_active": true, "kinetic_energy": "F 93%", "motion": "bends BF₄ groups"}, {"frequency_cm-1": 769, "symmetry": "Au", "relative_intensity": 0, "raman_active": false, "kinetic_energy": "F 100%", "motion": "stretches B–F symmetrically"}, {"frequency_cm-1": 770, "symmetry": "Ag", "relative_intensity": null, "raman_active": true, "kinetic_energy": "F 100%", "motion": "stretches B–F symmetrically"}, {"frequency_cm-1": 1028, "symmetry": "Au", "relative_intensity": 87, "raman_active": false, "kinetic_energy": "B 79%, F 21%", "motion": "stretches B–F antisymmetrically"}, {"frequency_cm-1": 1038, "symmetry": "Au", "relative_intensity": 88, "raman_active": false, "kinetic_energy": "B 80%, F 20%", "motion": "stretches B–F antisymmetrically"}, {"frequency_cm-1": 1038, "symmetry": "Ag", "relative_intensity": null, "raman_active": true, "kinetic_energy": "B 80%, F 20%", "motion": "stretches B–F antisymmetrically"}, {"frequency_cm-1": 1045, "symmetry": "Ag", "relative_intensity": null, "raman_active": true, "kinetic_energy": "B 80%, F 20%", "motion": "stretches B–F antisymmetrically"}, {"frequency_cm-1": 1056, "symmetry": "Au", "relative_intensity": 100, "raman_active": false, "kinetic_energy": "B 80%, F 20%", "motion": "stretches B–F antisymmetrically"}, {"frequency_cm-1": 1062, "symmetry": "Ag", "relative_intensity": null, "raman_active": true, "kinetic_energy": "B 80%, F 20%", "motion": "stretches B–F antisymmetrically"}]}, "ground_state": {"method": "r²SCAN", "program": "dft", "energy_above_hull_meV_per_atom": 14, "magnetic_order": "antiferromagnetic"}, "notes_on_the_results": {"notes": ["The second strongest line, at 1038 cm⁻¹, is 88% as strong as the strongest, so a small error could make them change places.", "The Born charges, as means over directions and each element's atoms, are 1.47 for Ag, 2.51 for B and −1.03 for F. A line's dipole needn't follow from the mean Born charges, since their principal values run from 0.88 to 2.89 for Ag and from −1.82 to −0.58 for F.", "The remaining notes are on the crystal's structure and ground state.", "The crystal's relaxation moved far from the starting structure.", "Without a U, the gap in r²SCAN of a compound with moments on an open d shell can be several times too narrow."]}, "run_times": {"this_property": ["r²SCAN finite-difference Γ-point phonons with their ground state (38 atoms, 60 k-points, spin-polarised): 36 min on 16 vCPUs (AMD EPYC).", "r²SCAN single point with Berry-phase polarisation, 58 runs (38 atoms, 120 k-points, spin-polarised): 45 s to 2.9 min each on 16 vCPUs (AMD EPYC), summing to 2.3 h.", "HSE06 single point (38 atoms, 18 k-points, spin-polarised): 67 s on 16 vCPUs (AMD EPYC).", "HSE06 DFPT permittivity and Born charges with their ground state (38 atoms, 18 k-points, further k-points of its own for the field's response, spin-polarised): 19 min on 32 vCPUs (AMD EPYC).", "Together these used 56 vCPU-hours."]}}